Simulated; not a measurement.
{"formula": "Ag3ZnCr8Se16", "space_group": "R3m", "property": "electric field gradients and quadrupole couplings", "method": {"name": "r²SCAN", "program": "dft", "known_error": "In our tests on 74 crystals, none a known magnet or with a U, 83 quadrupole couplings lay typically 10% from the measured ones, but small ones can be far off, and in four salts with nearly degenerate d orbitals Fe's Mössbauer splittings were mostly 1.6 to 3 times too large."}, "notes": ["The gradients are for atoms at rest. Vzz is the tensor's principal value of largest size. A coupling is the size of eQVzz/h, for the isotope's tabulated quadrupole moment Q (Stone, IAEA, INDC(NDS)-0833, 2021). A site's number counts its element's sites in the structure's order.", "The gradients are those of the magnetic state, whose order, uneven filling of the orbitals or slight distortion can give a site a gradient or an asymmetry that the structure's symmetry forbids. Where it makes a site's atoms differ, the largest is given. An NQR line leaves out the hyperfine field of that order, which would split it.", "The remaining notes are on the crystal's structure and ground state.", "Without a U, r²SCAN can turn an insulating sulfide or selenide with moments into a metal, as r²SCAN did GaV₄S₈ in our tests, though most such metals had no gap in HSE06 either.", "r²SCAN can give a metal moments that are too large, or that the real one lacks, and can choose the wrong order."], "caution": "Some of these results are doubtful; see the notes after them.", "values": {"sites": {"Ag1": {"Vzz_1e21_V_per_m2": null}, "Ag2": {"Vzz_1e21_V_per_m2": -0.79, "asymmetry": 0.0}, "Ag3": {"Vzz_1e21_V_per_m2": null}, "Zn": {"Vzz_1e21_V_per_m2": 0.14, "asymmetry": 0.0, "Vzz_axis": "along c (towards a neighbouring Se)", "isotope": "67Zn", "quadrupole_coupling_size_MHz": 0.423, "highest_NQR_line_MHz": 0.127}, "Cr1": {"Vzz_1e21_V_per_m2": -0.53, "asymmetry": 0.0, "isotope": "53Cr", "quadrupole_coupling_size_MHz": 1.94, "highest_NQR_line_MHz": 0.968}, "Cr2": {"Vzz_1e21_V_per_m2": -1.03, "asymmetry": 0.0, "isotope": "53Cr", "quadrupole_coupling_size_MHz": 3.73, "highest_NQR_line_MHz": 1.87}, "Cr3": {"Vzz_1e21_V_per_m2": -1.09, "asymmetry": 0.4, "isotope": "53Cr", "quadrupole_coupling_size_MHz": 3.96, "highest_NQR_line_MHz": 2.03}, "Cr4": {"Vzz_1e21_V_per_m2": 0.95, "asymmetry": 0.99, "isotope": "53Cr", "quadrupole_coupling_size_MHz": 3.45, "highest_NQR_line_MHz": 1.99}, "Se1": {"Vzz_1e21_V_per_m2": 4.95, "asymmetry": 0.0}, "Se2": {"Vzz_1e21_V_per_m2": 3.84, "asymmetry": 0.0}, "Se3": {"Vzz_1e21_V_per_m2": 6.66, "asymmetry": 0.0}, "Se4": {"Vzz_1e21_V_per_m2": 3.67, "asymmetry": 0.0}, "Se5": {"Vzz_1e21_V_per_m2": 6.15, "asymmetry": 0.17}, "Se6": {"Vzz_1e21_V_per_m2": 6.6, "asymmetry": 0.15}, "Se7": {"Vzz_1e21_V_per_m2": 3.55, "asymmetry": 0.05}, "Se8": {"Vzz_1e21_V_per_m2": 3.72, "asymmetry": 0.15}}}, "structure": {"cell": {"a": 7.52, "c": 36.901}, "sites": [["Ag", "3a", 0, 0, 0], ["Ag", "3a", 0, 0, 0.1252], ["Ag", "3a", 0, 0, 0.4991], ["Zn", "3a", 0, 0, 0.6244], ["Cr", "3a", 0, 0, 0.3125], ["Cr", "3a", 0, 0, 0.8125], ["Cr", "9b", 0.1655, 0.8345, 0.896], ["Cr", "9b", 0.1667, 0.8333, 0.3948], ["Se", "3a", 0, 0, 0.1947], ["Se", "3a", 0, 0, 0.4299], ["Se", "3a", 0, 0, 0.6911], ["Se", "3a", 0, 0, 0.931], ["Se", "9b", 0.1485, 0.8515, 0.7678], ["Se", "9b", 0.1543, 0.8457, 0.2692], ["Se", "9b", 0.1843, 0.8157, 0.0225], ["Se", "9b", 0.1844, 0.8156, 0.523]], "relaxed_in": "r²SCAN", "starting_structure": "a guess, made by putting other elements into another crystal's structure, and relaxing or resizing it with learned potentials"}, "ground_state": {"method": "r²SCAN", "program": "dft", "energy_above_hull_meV_per_atom": 2, "magnetic_order": "ferromagnetic"}, "notes_on_the_results": {"notes": ["In 10²¹ V/m², Vzz comes out as +0.07 (asymmetry 0.00) at Ag1 and −0.13 (asymmetry 0.00) at Ag3. That isn't given as a value, since it changes much with the k-points.", "At Ag2, Cr1, Cr2, Cr3, Cr4, Se1, Se2, Se3, Se4, Se5, Se6, Se7 and Se8, a coarser mesh of k-points may change the gradient by up to a quarter, or by 0.04 × 10²¹ V/m² where it is small.", "Where the asymmetry is near 1, Vzz's sign and axis say little.", "The remaining notes are on the crystal's structure and ground state.", "The ground state's Fermi level lies about 0.5 eV below a gap of about 0.7 eV, with 3 holes between them for every 28 atoms."]}, "run_times": {"this_property": ["r²SCAN single point with electric field gradients, 2 runs (28 atoms, spin-polarised): 2.1 min (108 k-points) and 2.9 min (196 k-points) on 16 vCPUs (AMD EPYC)."]}}